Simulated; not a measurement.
{"material": "amorphous SiO₂/largely crystalline HfO₂ with an oxide layer of 50% Po and 50% Zr", "family": "dipole layers between amorphous silica and largely crystalline hafnia", "design": {"dopant": "Zr", "codopant": "Po", "share": 50}, "added_cations_1e14_per_cm2": {"Po": 3.63, "Zr": 3.63}, "method": "Learned potentials made this structure. NEP89 quenched the two films, and PET-MAD relaxed them, and then, with every mass set to 25 u, melted the middle of the stack at 5000 K, held it at 3200 K for 4.5 ps, cooled it to 1400 K in 9 ps and then to 100 K, and relaxed it. r²SCAN at 500 eV (PAW, Γ point, dipole correction) then relaxed it for up to 12 steps, towards 0.12 eV/Å. Atoms tagged 0 stayed where the potentials put them, and those tagged 2 moved as one body. The undoped stacks' and crystalline oxides' values were calculated beforehand in the DFT code, with the same PAW files. A threshold shift is the vacuum step of a blank, which is the same stack with a layer of HfO₂, less this stack's.", "check_against_measurements": "This method missed its check: for six elements, differences between mean shifts were 0.32 V off, where 0.25 was allowed and predicting no change gives 0.44. That supports a large change's direction, and not its size. The other quantities are unchecked. No measured shift was compared for Po. No measured shift was compared for Zr.", "limits": "There is no silicon channel, gate metal or fixed charge, and the layer was put at the interface by hand. The potentials have no explicit long-range electrostatics. PET-MAD's energies favour large dipoles more than r²SCAN's do, so it probably exaggerates differences between layers. The slab's free faces can set its gap. The melt's height is fixed by an assumed volume for each oxide, which the added thickness mostly repeats.", "note": "This is one small glass. Its step scatters from glass to glass by 0.6 to 1.2 V, depending on the layer, so only the mean of many is a prediction. A state's shares are as the DFT code divides it among the atoms, and another division would give other shares.", "zero_of_the_shifts": "The blank only adds HfO₂ to HfO₂, which should shift nothing, yet its vacuum step lies 0.26 ± 0.05 V from that of the stack with no layer, for an unknown cause. So the zero of these shifts is unsure by about that much, and those from the blank were mostly more negative than the measured ones.", "threshold_shift_of_all_cells_V": {"mean": -0.656, "standard_error": 0.065, "cells": 125, "mean_from_the_stack_with_no_layer": -0.385}, "r2SCAN": {"vacuum_step_hafnia_less_silica_eV": -0.943, "slab_gap_eV": 3.857, "highest_filled_state_shares": {"Si": 0.0, "O": 0.95, "Hf": 0.05, "Zr": 0.0, "Po": 0.0}, "lowest_empty_state_shares": {"Si": 0.02, "O": 0.49, "Hf": 0.02, "Zr": 0.1, "Po": 0.38}, "threshold_shift_V": -0.97, "largest_force_left_eV_per_angstrom": 0.118, "dopants": {"Po": {"effective_coordination_number": 3.96, "oxygen_bond_angstrom": 2.117, "share_of_its_oxygens_on_Si": 0.31, "share_of_its_oxygens_on_Hf": 0.56}, "Zr": {"effective_coordination_number": 5.12, "oxygen_bond_angstrom": 2.053, "share_of_its_oxygens_on_Si": 0.58, "share_of_its_oxygens_on_Hf": 0.37}}, "Si_O_Si_bridges": 40, "oxygens_on_one_Si": 16, "O_O_bonds": 0}, "structure_from_the_learned_potentials": {"cell_angstrom": [10.5, 10.5, 29.0], "elements": "Si Si O O O O Si Si O Si Si Si O O Si O O O O O Si Si Si O Si Si O O Si Si O Si O O O O O Si Si O O O O O O O O O O O Si O Si O O O Si O O O Si O O O O O O O O Si Si O O O O O O O O Hf Hf O Hf Hf O O Hf O O Hf Hf O O O Hf O O O O O O O Hf O O Hf Hf Hf Hf O O Hf Hf O O O Hf Hf O O O O O O Hf O O Hf Hf O O O O Hf O O Hf O O O Hf O Hf O Zr O O O Po Zr O O O Po O Po Zr Zr O O O Po O O O O O O", "tags": "010100010111011111010101011000001110111100011011101101011010000110011010122222112222222112211212121211111112222112212221112122121212211111221111111111111111111111111111", "positions_angstrom": [[0.085, 1.847, 6.108], [1.009, 8.056, 9.068], [5.733, 1.923, 8.77], [1.498, 3.243, 11.49], [9.48, 2.924, 5.476], [9.494, 8.159, 6.048], [8.336, 3.964, 6.103], [3.135, 9.216, 13.579], [6.788, 7.422, 5.818], [3.087, 3.429, 11.291], [6.808, 1.213, 9.688], [1.964, 10.202, 10.911], [6.843, 3.628, 5.529], [6.139, 5.373, 11.873], [7.532, 6.13, 11.859], [3.261, 5.042, 11.382], [7.954, 10.291, 11.861], [5.491, 7.649, 18.138], [8.656, 5.58, 5.999], [6.5, 1.662, 11.243], [0.212, 9.227, 6.399], [0.265, 2.34, 11.047], [4.4, 2.756, 8.375], [5.319, 9.886, 11.819], [8.275, 7.118, 6.48], [8.909, 7.099, 9.484], [2.711, 7.614, 18.13], [4.267, 8.167, 5.036], [3.259, 9.254, 5.786], [3.869, 7.798, 8.155], [1.657, 8.867, 5.675], [5.261, 3.991, 5.79], [2.168, 10.04, 12.516], [8.297, 5.936, 10.435], [3.252, 3.452, 15.882], [4.216, 2.88, 5.165], [5.244, 2.07, 15.716], [4.902, 9.632, 10.25], [8.402, 8.783, 11.832], [3.632, 3.089, 9.774], [1.594, 2.156, 5.558], [10.28, 0.24, 5.912], [2.362, 7.375, 8.583], [4.675, 8.135, 9.568], [5.717, 0.902, 17.862], [8.092, 7.309, 8.1], [8.297, 1.533, 9.14], [6.251, 10.168, 9.494], [3.704, 2.599, 12.573], [3.715, 9.208, 7.357], [6.519, 0.414, 12.312], [8.963, 8.471, 10.352], [5.203, 6.975, 5.715], [0.932, 0.913, 10.581], [8.313, 3.641, 7.684], [3.824, 7.952, 12.854], [9.223, 2.558, 13.671], [0.012, 2.103, 7.709], [10.46, 6.822, 9.136], [4.516, 6.73, 7.155], [3.172, 1.799, 5.836], [5.078, 5.465, 5.09], [3.427, 1.845, 7.446], [8.21, 7.738, 18.208], [10.039, 3.259, 9.903], [3.462, 0.288, 5.279], [4.916, 3.97, 7.402], [3.42, 10.363, 10.161], [8.429, 5.869, 13.187], [9.313, 2.744, 8.577], [3.263, 4.991, 15.395], [0.502, 9.185, 8.017], [0.084, 0.565, 18.786], [4.296, 4.332, 22.151], [1.82, 2.577, 23.909], [4.629, 6.082, 23.963], [9.878, 2.574, 23.963], [1.82, 6.079, 23.909], [5.702, 4.474, 17.748], [9.541, 6.243, 18.808], [3.186, 9.579, 22.436], [7.069, 9.58, 23.907], [5.774, 7.828, 23.537], [0.522, 4.324, 23.538], [4.296, 0.83, 22.152], [1.768, 7.829, 21.95], [0.521, 7.825, 23.537], [7.669, 2.606, 16.597], [10.49, 8.191, 19.168], [0.524, 0.825, 23.538], [8.437, 9.578, 22.436], [3.056, 1.266, 18.143], [5.625, 9.608, 19.66], [9.548, 0.826, 22.151], [4.478, 2.647, 17.729], [7.019, 7.825, 21.95], [3.188, 4.236, 18.407], [1.82, 9.577, 23.909], [0.554, 5.891, 20.071], [7.07, 6.08, 23.91], [8.598, 4.4, 18.573], [2.571, 9.614, 20.228], [6.893, 4.275, 19.722], [5.758, 5.962, 19.917], [2.929, 2.592, 20.43], [1.747, 7.749, 19.888], [1.843, 4.286, 19.888], [3.185, 6.081, 22.436], [5.771, 0.828, 23.538], [4.628, 9.578, 23.962], [7.066, 2.577, 23.908], [7.112, 0.671, 15.836], [9.394, 9.535, 18.095], [9.879, 6.076, 23.96], [1.769, 4.328, 21.953], [8.167, 0.738, 18.126], [8.435, 2.575, 22.437], [8.436, 6.076, 22.435], [4.626, 2.581, 23.964], [8.127, 9.572, 20.205], [0.512, 2.851, 19.626], [3.666, 6.172, 16.43], [9.546, 4.324, 22.152], [8.174, 2.469, 20.239], [3.186, 2.58, 22.436], [7.018, 0.827, 21.951], [10.457, 3.154, 16.901], [5.771, 4.329, 23.539], [9.447, 2.433, 18.412], [7.016, 4.33, 21.953], [8.201, 6.197, 20.365], [1.769, 0.83, 21.951], [9.547, 7.827, 22.148], [6.854, 7.822, 19.766], [1.646, 1.2, 14.969], [3.091, 6.124, 20.262], [6.838, 0.847, 19.726], [1.764, 5.514, 15.045], [4.297, 7.83, 22.149], [9.878, 9.576, 23.962], [1.844, 1.002, 19.705], [3.996, 10.387, 14.271], [4.291, 5.995, 18.454], [2.206, 8.592, 14.774], [1.667, 7.348, 16.335], [8.405, 5.358, 15.85], [7.139, 7.736, 12.015], [10.273, 7.033, 15.192], [8.41, 7.355, 14.693], [10.438, 4.695, 15.73], [1.278, 8.808, 10.458], [9.656, 2.05, 12.189], [6.062, 9.489, 16.228], [0.205, 10.208, 14.913], [9.184, 1.269, 14.702], [6.792, 4.016, 15.482], [4.408, 6.111, 12.463], [3.501, 1.802, 14.437], [7.711, 3.181, 13.793], [9.344, 8.527, 13.136], [6.581, 0.612, 13.89], [4.686, 9.55, 17.713], [4.292, 5.128, 14.152], [10.297, 3.665, 14.07], [5.681, 2.641, 19.579], [8.743, 9.71, 16.046], [0.618, 9.22, 16.789], [0.497, 5.975, 17.388]]}, "structure_after_r2SCAN": {"cell_angstrom": [10.5, 10.5, 29.0], "elements": "Si Si O O O O Si Si O Si Si Si O O Si O O O O O Si Si Si O Si Si O O Si Si O Si O O O O O Si Si O O O O O O O O O O O Si O Si O O O Si O O O Si O O O O O O O O Si Si O O O O O O O O Hf Hf O Hf Hf O O Hf O O Hf Hf O O O Hf O O O O O O O Hf O O Hf Hf Hf Hf O O Hf Hf O O O Hf Hf O O O O O O Hf O O Hf Hf O O O O Hf O O Hf O O O Hf O Hf O Zr O O O Po Zr O O O Po O Po Zr Zr O O O Po O O O O O O", "tags": "010100010111011111010101011000001110111100011011101101011010000110011010122222112222222112211212121211111112222112212221112122121212211111221111111111111111111111111111", "positions_angstrom": [[0.085, 1.847, 6.108], [1.018, 8.067, 9.065], [5.733, 1.923, 8.77], [1.551, 3.23, 11.468], [9.48, 2.924, 5.476], [9.494, 8.159, 6.048], [8.336, 3.964, 6.103], [3.277, 9.425, 13.4], [6.788, 7.422, 5.818], [3.109, 3.543, 11.233], [6.842, 1.216, 9.632], [2.021, 10.268, 10.777], [6.843, 3.628, 5.529], [6.126, 5.423, 11.584], [7.503, 6.188, 11.812], [3.186, 5.165, 11.265], [7.975, 10.351, 11.652], [5.622, 7.904, 17.901], [8.656, 5.58, 5.999], [6.555, 1.752, 11.162], [0.212, 9.227, 6.399], [0.328, 2.335, 10.991], [4.4, 2.756, 8.375], [5.36, 10.007, 11.744], [8.275, 7.118, 6.48], [8.955, 7.093, 9.46], [2.896, 7.886, 17.844], [4.267, 8.167, 5.036], [3.259, 9.254, 5.786], [3.869, 7.798, 8.155], [1.657, 8.867, 5.675], [5.261, 3.991, 5.79], [2.263, 10.256, 12.383], [8.42, 5.96, 10.481], [3.423, 3.742, 15.569], [4.216, 2.88, 5.165], [5.406, 2.28, 15.545], [4.949, 9.66, 10.19], [8.376, 8.829, 11.704], [3.634, 3.144, 9.742], [1.594, 2.156, 5.558], [10.28, 0.24, 5.912], [2.362, 7.375, 8.583], [4.688, 8.12, 9.582], [5.879, 1.14, 17.674], [8.092, 7.309, 8.1], [8.326, 1.507, 9.085], [6.292, 10.165, 9.417], [3.83, 2.793, 12.496], [3.715, 9.208, 7.357], [6.596, 0.509, 12.214], [9.044, 8.49, 10.281], [5.203, 6.975, 5.715], [0.987, 0.956, 10.404], [8.313, 3.641, 7.684], [3.884, 8.142, 12.649], [9.35, 2.656, 13.594], [0.012, 2.103, 7.709], [10.499, 6.809, 9.101], [4.516, 6.73, 7.155], [3.172, 1.799, 5.836], [5.078, 5.465, 5.09], [3.427, 1.845, 7.446], [8.374, 7.928, 17.879], [10.022, 3.264, 9.915], [3.462, 0.288, 5.279], [4.916, 3.97, 7.402], [3.475, 10.381, 10.03], [8.145, 6.01, 13.284], [9.313, 2.744, 8.577], [3.44, 5.272, 15.067], [0.502, 9.185, 8.017], [0.245, 0.807, 18.466], [4.474, 4.577, 21.842], [1.998, 2.821, 23.6], [4.807, 6.326, 23.654], [10.056, 2.819, 23.654], [1.998, 6.324, 23.6], [5.897, 4.745, 17.441], [9.73, 6.453, 18.511], [3.364, 9.823, 22.127], [7.246, 9.825, 23.598], [5.952, 8.072, 23.228], [0.7, 4.569, 23.229], [4.474, 1.074, 21.843], [1.946, 8.074, 21.641], [0.699, 8.07, 23.228], [7.799, 2.888, 16.468], [10.666, 8.407, 18.859], [0.702, 1.07, 23.229], [8.615, 9.822, 22.126], [3.234, 1.499, 17.825], [5.806, 9.843, 19.443], [9.726, 1.071, 21.842], [4.676, 2.901, 17.526], [7.197, 8.07, 21.641], [3.376, 4.48, 18.12], [1.998, 9.822, 23.6], [0.721, 6.137, 19.799], [7.248, 6.325, 23.601], [8.811, 4.62, 18.356], [2.747, 9.863, 19.896], [7.094, 4.524, 19.452], [5.938, 6.187, 19.638], [3.102, 2.835, 20.11], [1.918, 7.989, 19.598], [2.002, 4.528, 19.583], [3.363, 6.326, 22.127], [5.949, 1.072, 23.229], [4.806, 9.823, 23.653], [7.244, 2.822, 23.598], [7.24, 0.915, 15.725], [9.56, 9.744, 17.817], [10.057, 6.32, 23.651], [1.946, 4.573, 21.644], [8.329, 0.922, 17.772], [8.613, 2.82, 22.128], [8.614, 6.321, 22.126], [4.804, 2.826, 23.655], [8.335, 9.807, 19.867], [0.692, 3.094, 19.285], [3.813, 6.424, 16.15], [9.724, 4.568, 21.843], [8.366, 2.669, 19.919], [3.364, 2.825, 22.126], [7.196, 1.072, 21.642], [10.639, 3.429, 16.589], [5.949, 4.574, 23.23], [9.618, 2.666, 18.066], [7.194, 4.574, 21.644], [8.38, 6.454, 20.055], [1.947, 1.075, 21.642], [9.725, 8.072, 21.839], [7.03, 8.044, 19.467], [1.777, 1.376, 14.793], [3.265, 6.373, 19.952], [7.039, 1.077, 19.45], [1.932, 5.797, 14.716], [4.475, 8.075, 21.84], [10.056, 9.82, 23.653], [2.003, 1.258, 19.388], [4.154, 10.556, 14.135], [4.469, 6.235, 18.175], [2.294, 8.825, 14.555], [1.828, 7.556, 16.095], [8.591, 5.56, 15.8], [7.09, 7.806, 11.816], [10.368, 7.261, 15.017], [8.462, 7.663, 14.743], [10.606, 4.967, 15.415], [1.333, 8.84, 10.443], [9.812, 1.948, 12.196], [6.219, 9.722, 16.088], [0.389, 10.392, 14.664], [9.38, 1.464, 14.742], [7.004, 4.29, 15.293], [4.456, 6.33, 12.098], [3.636, 1.987, 14.324], [7.83, 3.234, 13.69], [9.263, 8.62, 13.048], [6.761, 0.706, 13.77], [4.82, 9.8, 17.536], [4.495, 5.455, 13.859], [10.364, 3.875, 13.809], [5.867, 2.912, 19.331], [8.866, 9.74, 15.763], [0.783, 9.484, 16.515], [0.742, 6.137, 17.141]]}, "run_times": ["melt and quench of 2 cells with the learned potential PET-MAD, 64 runs (168 atoms): 2,238 to 5,325 s each on 4 vCPUs (AMD EPYC, Intel Xeon).", "r²SCAN relaxation, 127 runs (168 atoms): 553 to 5,381 s each on 16 vCPUs (AMD EPYC, Intel Xeon).", "HSE06 single point, 4 runs (168 atoms): 785 to 1,457 s each on 16 vCPUs (AMD EPYC, Intel Xeon)."]}